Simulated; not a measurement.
{"formula": "Cu2Ga2SeS3", "space_group": "C2", "property": "Seebeck coefficient against doping and temperature", "of": {"carriers": "electrons"}, "method": {"name": "Boltzmann equation at a constant relaxation time, on HSE06's bands with spin–orbit coupling, as our own script fitted them to its levels and r²SCAN's", "program": "The DFT code and BoltzTraP2 26.3.1"}, "notes": ["BoltzTraP2 interpolated the bands from 484 k-points that symmetry leaves distinct, and misses further points near the edges by about 1 meV.", "Each mass is that of one parabolic band with as many electrons and the same conductivity or Seebeck coefficient.", "The values without an axis are for grains of all orientations side by side. In so low a symmetry the axes are the conductivity's principal ones, which are found anew at each doping and temperature.", "While one sign of carrier conducts, the coefficient depends on how the relaxation time changes with energy, and not on its length. The second set of values has scattering in proportion to the density of states, which in doped crystals missed measurements by more, nearly always falling short, and sometimes had the wrong sign.", "The highest power factor is sought among the dopings of 10¹⁷ to 10²¹ per cm³ that give the coefficient the carriers' own sign, and leave the Fermi level within 0.5 eV of the gap.", "Doping only moves the Fermi level in the static crystal's bands, which is crude at 10²¹ per cm³. Phonon drag and polarons are left out, and whether the crystal can be so doped or so heated isn't calculated.", "The remaining notes are on the crystal's structure and ground state.", "r²SCAN puts Cu's and Ag's filled d levels too high, so such a compound's gap is typically 0.6 to 1.1 eV too narrow, and can close."], "caution": "Some of these results are doubtful; see the notes after them.", "structure": {"cell": {"a": 11.926, "b": 5.38, "c": 5.397, "beta": 116.67}, "sites": [["Cu", "4c", 0.1324, 0, 0.8679], ["Ga", "4c", 0.1267, 0.4804, 0.3825], ["Se", "2a", 0, 0.7444, 0], ["S", "2b", 0, 0.2353, 0.5], ["S", "4c", 0.2498, 0.2355, 0.2522]], "relaxed_in": "r²SCAN", "starting_structure": "a calculated one from the Open Quantum Materials Database"}, "values": {"net_doping_per_cm3": [1e+18, 1e+19, 1e+20, 1e+21], "seebeck_coefficient_microvolt_per_K": {"300 K": [-274, -107, -29, null], "600 K": [-365, -180, -57, null], "900 K": [-422, -231, -87, null]}, "seebeck_coefficient_with_scattering_by_density_of_states_microvolt_per_K": {"300 K": [-224, -70, -8, null], "600 K": [-309, -128, -18, null], "900 K": [-360, -172, -31, null]}, "seebeck_coefficient_by_axis_microvolt_per_K": {"best conducting": {"300 K": [-274, -107, -29, null], "600 K": [-364, -180, -57, null], "900 K": [-421, -230, -86, null]}, "second": {"300 K": [-274, -107, -29, null], "600 K": [-365, -180, -58, null], "900 K": [-422, -231, -87, null]}, "third": {"300 K": [-274, -108, -29, null], "600 K": [-365, -180, -57, null], "900 K": [-422, -231, -87, null]}}, "conductivity_over_relaxation_time_1e18_per_ohm_m_s": {"300 K": [0.15, 1.4, 10, null], "600 K": [0.14, 1.3, 10, null], "900 K": [0.13, 1.2, 9.8, null]}, "conductivity_over_relaxation_time_by_axis_1e18_per_ohm_m_s": {"best conducting": {"300 K": [0.15, 1.4, 11, null], "600 K": [0.14, 1.4, 10, null], "900 K": [0.13, 1.3, 9.9, null]}, "second": {"300 K": [0.15, 1.4, 11, null], "600 K": [0.14, 1.3, 10, null], "900 K": [0.13, 1.2, 9.9, null]}, "third": {"300 K": [0.14, 1.4, 10, null], "600 K": [0.13, 1.3, 9.9, null], "900 K": [0.12, 1.2, 9.5, null]}}, "fermi_level_above_the_conduction_band_bottom_eV": {"300 K": [-0.01, 0.08, 0.36, null], "600 K": [-0.09, 0.06, 0.35, null], "900 K": [-0.19, 0.01, 0.33, null]}, "conductivity_mass_in_electron_masses": {"300 K": [0.19, 0.2, 0.27, null], "600 K": [0.2, 0.21, 0.28, null], "900 K": [0.22, 0.23, 0.29, null]}, "seebeck_mass_in_electron_masses": {"300 K": [0.18, 0.18, 0.21, null], "600 K": [0.18, 0.19, 0.21, null], "900 K": [0.19, 0.19, 0.22, null]}, "highest_power_factor_over_relaxation_time_1e10_W_per_m_K2_s": {"300 K": 1.7, "600 K": 4.5, "900 K": 8.0}, "doping_at_that_power_factor_per_cm3": {"300 K": 7e+18, "600 K": 2e+19, "900 K": 4e+19}, "seebeck_coefficient_at_that_power_factor_microvolt_per_K": {"300 K": -133, "600 K": -138, "900 K": -138}, "gap_of_these_bands_eV": 1.93}, "ground_state": {"method": "r²SCAN", "program": "dft", "energy_above_hull_meV_per_atom": 5, "magnetic_order": "none"}, "notes_on_the_results": {"notes": ["The bands are r²SCAN's, corrected by a fit to HSE06's own levels at 46 k-points. Near the edges the fit misses a point that is left out of it by about 4 meV, on average.", "The bands have a gap of 1.93 eV, against a gap of 1.07 eV in r²SCAN with spin–orbit coupling.", "Within 0.3 eV of their bottom, the conduction bands have minima at Γ (one valley).", "A null Seebeck coefficient at one doping is where the Fermi level would lie over 0.5 eV beyond the gap, which wasn't calculated."], "on_the_method": {"known_error": "In our only tests with gaps over 1 eV in r²SCAN, on three oxides and TiCoSb, whose gaps reach 2.2 eV, it fell short of all 14 measured coefficients, typically by a third."}}, "run_times": {"this_property": ["r²SCAN+SOC single point with band energies, 8 runs (8 atoms, 60 k-points): from 15 s (bands at 14 k-points) to 33 s (bands at 92 k-points) on 16 vCPUs (AMD EPYC), summing to 3.5 min.", "r²SCAN+SOC single point with band energies (8 atoms, 60 k-points, bands at 4 k-points): 27 s on 4 vCPUs (AMD EPYC).", "Gaussian-process model of a hybrid's correction to the bands, 3 runs: 2 to 3 s each on 4 vCPUs (AMD EPYC), summing to 7 s.", "HSE06+SOC single point with band energies, 2 runs (8 atoms, 3×3×3 k-mesh, light settings): 2.3 min (bands at 16 k-points) and 3.3 min (bands at 20 k-points) on 16 vCPUs (AMD EPYC).", "BoltzTraP2, band interpolation and Boltzmann transport (8 atoms, 12 bands, 484 irreducible k-points): 30 s on 4 vCPUs (AMD EPYC).", "BoltzTraP2, band interpolation and search for valleys (8 atoms, 12 bands, 484 irreducible k-points): 28 s on 4 vCPUs (AMD EPYC).", "Together these used 2.5 vCPU-hours."]}}